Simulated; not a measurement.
{"formula": "CaV3Sb4", "space_group": "Fmmm", "property": "surface energy and work function", "of": {"face": "(0 1 1)", "termination": "Sb, with Sb at 0.84 Å beneath it as cut"}, "method": {"name": "r²SCAN on a slab", "program": "dft", "known_error": "In our r²SCAN tests on four faces of Fe and Ni, work functions were 0.25 to 1.0 eV too low, and Fe's mean surface energy matched measurement; other magnets' are untested."}, "notes": ["The slab was started in the crystal's magnetic order, and no other was tried at the face.", "The surface stress is rough: in our test on one face of a metal, it went from 0.8 to 1.9 N/m with the mesh and the thickness.", "The moments are sizes, for each element's outermost atoms, however deep those lie. Each is within a sphere whose radius is about 0.4 of its atom's shortest bond, so a change in that bond at the face changes the value by that alone.", "The cut isn't flat, but goes round some atoms.", "The cut breaks 10.8 Ca–Sb (3.25 to 3.48 Å), 10.8 V–Sb (2.73 to 2.98 Å), 5.4 V–V (2.80 to 2.99 Å) and 4.0 Sb–Sb (3.11 to 3.15 Å) bonds per nm², for the two new faces together.", "The slab is bare and stoichiometric. A learned potential (PET-OMat) chose its cut and starting positions, from which r²SCAN relaxed it. A reconstruction may have been missed, and no other thickness was tried.", "The values leave out spin–orbit coupling.", "The remaining notes are on the crystal's structure and ground state.", "r²SCAN can give a metal moments that are too large, or that the real one lacks, and can choose the wrong order.", "r²SCAN's large moments on V made several metals' volumes over 5% too large in our tests."], "caution": "The crystal's structure or ground state is in some doubt; see the notes after the results.", "values": {"surface_energy_J_per_m2": 0.8, "work_function_eV": 4.26, "tensile_surface_stress_averaged_over_directions_N_per_m": 0.4, "outer_atoms_move_out_from_slab_middle_A": {"Sb": -0.32}, "moment_within_spheres_of_topmost_atoms_μB": {"V": 2.15}, "their_moment_within_spheres_in_the_crystal_μB": {"V": 1.75}}, "structure": {"cell": {"a": 5.673, "b": 10.084, "c": 24.122}, "sites": [["Ca", "8i", 0, 0, 0.1954], ["V", "8i", 0, 0, 0.4127], ["V", "16j", 0.25, 0.25, 0.0928], ["Sb", "8h", 0, 0.328, 0], ["Sb", "8i", 0, 0, 0.0645], ["Sb", "16m", 0, 0.156, 0.3179]], "relaxed_in": "r²SCAN", "starting_structure": "a calculated one from the Open Quantum Materials Database", "slab": {"atoms": 96, "thickness_A": 14.0, "surface_cell": {"a": 5.67, "b": 26.14, "gamma": 90.0}}}, "ground_state": {"method": "r²SCAN", "program": "dft", "energy_above_hull_meV_per_atom": 56, "magnetic_order": "antiferromagnetic"}, "notes_on_the_results": {"notes": ["Another cut of this face gives 0.91 J/m².", "The remaining notes are on the crystal's structure and ground state.", "In its magnetic order, a distortion shifts atoms by up to 0.09 Å, which is averaged out in the structure that is given."]}, "run_times": {"this_property": ["The learned potential PET-OMat, first guess at the structure, which DFT may not use (32 atoms): 9 s on 4 vCPUs (AMD EPYC).", "The learned potential PET-OMat, screening and relaxations of candidate slabs, 3 runs (at most 96 atoms): from 64 s (1 face) to 2.0 min (8 faces) on 16 vCPUs (AMD EPYC), summing to 4.6 min.", "r²SCAN relaxation in a fixed cell (32 atoms, 28 k-points, spin-polarised, cell with vacuum, 4 steps): 60 s on 16 vCPUs (Intel Xeon).", "r²SCAN relaxation in a fixed cell, 4 runs (96 atoms, spin-polarised, cell with vacuum): from 5.8 min (14 k-points, 7 steps) to 10 min (14 k-points, 9 steps) on 32 vCPUs (AMD EPYC), summing to 30 min.", "r²SCAN single point, 6 runs (spin-polarised): from 65 s (32 atoms, 60 k-points, cell with vacuum) to 8.0 min (96 atoms, 30 k-points, cell with vacuum) on 16 vCPUs (AMD EPYC), summing to 28 min.", "r²SCAN single point, 2 runs (96 atoms, 25 k-points, spin-polarised, cell with vacuum): 11 to 13 min each on 32 vCPUs (AMD EPYC).", "Together these used 38 vCPU-hours.", "These runs were for 5 cuts of its faces together."]}}